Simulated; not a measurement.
{"formula": "Ca2Au3Bi", "space_group": "P6/mmm", "property": "orbital make-up of the electronic states", "method": {"name": "r²SCAN, with Löwdin's projections of the states", "program": "our DFT code", "known_error": "In our tests on 61 crystals, our DFT code and VASP agreed within 0.05 eV on a centre and 1 point on a share nine times in ten, but another choice of orbitals often changes a share by 10 to 60% of itself, and typically moves a centre by 0.1 eV, or by 0.3 for an early metal's d and 0.7 for a metal's p."}, "notes": ["Our DFT code projects the states on free atoms' orbitals, made orthogonal by Löwdin's method, and our own script averages over energy, so counts and shares are approximate.", "A shell's centre is the mean energy of the middle 80% of its filled states, over all its element's atoms, and its marks are the means around their 10% and 90% points. Its count includes its share of the bonds, so a formally empty shell has one too.", "Energies are from the Fermi level, and states are counted down to −12 eV, or −17 for Bi 6s and Bi 6p. A shell may have gaps between its marks, so its centre is a mean and needn't be a level. Weight in a distant band can pull a mark far out, and the centre too.", "Densities of states are of both spins, and are converged to about 5%, except beside narrow peaks and in dips. Those at the Fermi level are averaged over about 0.1 eV, so beside a steep edge they take in its tail.", "The rest of the states lies in shells that aren't named, such as most elements' outer s, or in no orbital, as between the atoms. Most metals' empty p shells aren't projected on, so their neighbours' counts and shares take in part of that weight.", "The empty d shell of Ca is projected on for the shares, and not for the counts.", "The d shell of Ca is wide enough to take in part of the neighbours' states, so its weight at the Fermi level can be too high.", "These states are calculated without spin–orbit coupling, which would split Au 5d and Bi 6p."], "values": {"filled_shells": {"Au 5d": {"electrons_per_atom": 9.8, "centre_eV": -4.38, "lower_mark_eV": -5.6, "upper_mark_eV": -3.1}, "Bi 6s": {"electrons_per_atom": 1.9, "centre_eV": -11.33, "lower_mark_eV": -12.2, "upper_mark_eV": -5.6}, "Bi 6p": {"electrons_per_atom": 4.1, "centre_eV": -3.02, "lower_mark_eV": -5.7, "upper_mark_eV": -0.7}}, "states_at_the_fermi_level_per_eV_per_atom": 0.47, "mean_states_per_eV_per_atom_in_ranges_from_the_fermi_level": {"−1.5 to 0 eV": 0.35, "−0.3 to 0 eV": 0.37, "0 to 0.3 eV": 0.45, "0 to 1.5 eV": 0.35}, "shares_at_the_fermi_level_percent": {"Ca 3d": 31, "Bi 6p": 23, "Au 5d": 8, "Bi 6s": 1, "the rest": 37}, "states_at_the_fermi_level_per_eV_per_atom_of_its_element": {"Ca 3d": 0.44, "Au 5d": 0.073, "Bi 6s": 0.024, "Bi 6p": 0.66}}, "structure": {"cell": {"a": 9.681, "c": 3.562}, "sites": [["Ca", "1a", 0, 0, 0], ["Ca", "3f", 0.5, 0, 0], ["Au", "6m", 0.1624, 0.3248, 0.5], ["Bi", "2d", "1/3", "2/3", 0.5]], "relaxed_in": "r²SCAN", "starting_structure": "a calculated one from the Alexandria database"}, "ground_state": {"method": "r²SCAN", "program": "our DFT code", "energy_above_hull_meV_per_atom": 99, "magnetic_order": "none"}, "notes_on_the_results": {"notes": ["Within 1.5 eV of the Fermi level the density of states, per eV and atom and averaged over about 0.1 eV, is highest (0.57) at −1.45 eV. It stays above half of that from −1.73 to −0.98 eV, which reaches beyond those 1.5 eV. Within 1.5 eV of the Fermi level it is lowest (0.27) at −0.90 eV."]}, "run_times": {"this_property": ["Our DFT code, r²SCAN single point with density of states, 2 runs (12 atoms, 250 k-points, 1,152-point k-mesh for the density of states): 25 to 31 s each on 16 vCPUs (Intel Xeon).", "Of these, the runs added for the analysis of the shells (methods run: r²SCAN) used 6.7 vCPU-minutes.", "Of these, the runs added for the analysis of the Fermi level (methods run: r²SCAN) used 8.3 vCPU-minutes.", "A calculation may also rest on runs that weren't added for it."]}}